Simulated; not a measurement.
{"material": "amorphous Al₀.₇Si₀.₃O₁.₂N₀.₃ on monolayer WSe₂", "family": "amorphous insulators on monolayer channels", "design": {"channel": "WSe2", "host": "Al", "guest": "Si", "share": 0.3, "nitrogen": 0.2}, "what": "one periodic stack of amorphous Al₀.₇Si₀.₃O₁.₂N₀.₃ and monolayer WSe₂, with two interfaces", "formula": "Al42W12H8N18O76Se24Si18", "method": "A stack is periodic, with one perfect trigonal prismatic sheet of 12 formula units between the two faces of a film of the insulator. The film was melted and quenched alone by the learned potential PET-MAD, with every mass set to 25 u, and four hydrogens on each face, which extra anions balance (two H₂O in an oxide). Restraints kept it within 21 Å, the anions apart, and each hydrogen on an anion near its face. That potential, with D3's dispersion, laid the sheet on the film and set the stack's height. Then r²SCAN+rVV10 relaxed its atoms for up to about eight steps at Γ, and r²SCAN at one other k-point lined up the sheet and the film's middle by the potentials at their atoms. The insulator's edges are medians over 6 cells of the glass alone, which PET-MAD quenched and r²SCAN relaxed. They are from PBE0 with 1/ε∞ of exact exchange, in one snapshot of PET-MAD's zero-point and 300 K vibrations. The sheet is cut from the 2H crystal, as r²SCAN+rVV10 relaxes that. Its edges are the free sheet's in HSE06, each moved as spin–orbit coupling moves r²SCAN's. The code is our DFT code, but for the crystal, the spin–orbit shifts and the glass's ε∞, which are VASP's.", "check_against_measurements": {"summary": "This method failed its check, against 20 barriers for holes by photoemission on MoS₂ and WS₂ of one or more layers. A change of insulator was 1.31 eV off (root mean square), where 0.5 was allowed and predicting no change gives 1.28. The values were 1.0 eV off, and the worst, one each of TiO₂ and ZnO, 2.5 eV. Three changes of channel on silica were 0.95 eV off, against 0.57. Six conduction edges by internal photoemission were from 0.4 eV too low to 1.4 eV too high. These figures are from before hydrogen was tethered to the anions in the melt. The channel's gap, which the barrier for electrons subtracts, is unchecked, as are the density, the permittivity and the bonds.", "properties": {}}, "caveats": ["The barriers rest on the dipoles of the film's faces, which the potential and the assumed amount of hydrogen set, and the standard errors leave that out. The potential feels no long-range field, and nothing keeps a film unpolarised. So a stack's barriers are for the film's middle, between faces whose own can differ by 2 eV. An insulator that is grown on a sheet may meet it quite differently, and its screening of the sheet's gap isn't included.", "A stack has a gap if r²SCAN gives it over 0.3 eV at its one k-point. The others are averaged in, and the mean is unsound if they are the majority.", "By our own rule, a cell is partly crystallised if its cations' strongest Bragg peak is over half a perfect crystal's. Glassy ones have 0.15 to 0.4 of it, and some lie between.", "The hybrid's gaps of these glasses can miss those of real films by about 2 eV either way. Silica's is 9.9 eV against a measured 8.9 (Afanas'ev and Stesmans, 2000).", "The quick quench leaves defects in some films, such as molecules of water, or silicon with under four anions."], "this_stack": {"electron_barrier_ev": 2.014, "hole_barrier_ev": 2.696, "r2scan_gap_at_one_k_point_ev": 2.191}, "mean_of_all_stacks": {"electron_barrier_ev": 1.328, "hole_barrier_ev": 3.376, "percent_with_a_gap": 93.75}, "partly_crystallised": false, "strongest_bragg_peak_of_the_cations": 0.223, "closest_pair_across_without_hydrogen": {"atoms": "Se–O", "angstrom": 3.04}, "hydrogens_on_no_anion": 0, "oxygens_with_two_or_more_hydrogens": 0, "silicons_with_under_four_anions": 0, "quench_ps": 14.4, "structure_from_learned_potential": {"lattice_angstrom": [[11.424, 0.0, 0.0], [-5.712, 9.894, 0.0], [0.0, 0.0, 27.097]], "sites_fractional": [["W", 0.1883, 0.6671, 0.066], ["Se", 0.8533, 0.3335, 0.0039], ["Se", 0.8536, 0.3328, 0.1267], ["W", 0.3531, 0.9997, 0.0658], ["Se", 0.0225, 0.6679, 0.0059], ["Se", 0.0199, 0.6665, 0.1269], ["W", 0.1861, 0.1656, 0.0653], ["Se", 0.854, 0.8328, 0.0042], ["Se", 0.8529, 0.833, 0.1273], ["W", 0.3534, 0.4978, 0.0652], ["Se", 0.0194, 0.1647, 0.0036], ["Se", 0.0197, 0.1661, 0.1269], ["W", 0.5202, 0.8343, 0.066], ["Se", 0.1866, 0.4992, 0.0042], ["Se", 0.1867, 0.4969, 0.1255], ["W", 0.5193, 0.3325, 0.0654], ["Se", 0.1866, 0.9991, 0.004], ["Se", 0.187, 0.0004, 0.1273], ["W", 0.6878, 0.6662, 0.0659], ["Se", 0.3527, 0.3317, 0.0036], ["Se", 0.3529, 0.3321, 0.1268], ["W", 0.8532, 0.9995, 0.0656], ["Se", 0.5212, 0.6671, 0.0057], ["Se", 0.5196, 0.6657, 0.1268], ["W", 0.6864, 0.1662, 0.0654], ["Se", 0.3534, 0.8332, 0.0044], ["Se", 0.3535, 0.8333, 0.1276], ["W", 0.853, 0.4994, 0.0659], ["Se", 0.5193, 0.1657, 0.004], ["Se", 0.5201, 0.1667, 0.1269], ["W", 0.0205, 0.8345, 0.0661], ["Se", 0.6874, 0.4998, 0.0043], ["Se", 0.6859, 0.4986, 0.1271], ["W", 0.0189, 0.3309, 0.0649], ["Se", 0.6867, 0.9996, 0.0041], ["Se", 0.687, 0.0006, 0.1272], ["O", 0.8146, 0.1375, 0.543], ["O", 0.8936, 0.3277, 0.6526], ["O", 0.1601, 0.9429, 0.7867], ["Si", 0.7883, 0.9356, 0.6373], ["O", 0.5729, 0.6886, 0.7867], ["N", 0.8065, 0.8418, 0.6802], ["O", 0.4078, 0.4195, 0.2741], ["O", 0.9901, 0.6876, 0.8146], ["O", 0.8011, 0.7022, 0.5872], ["Al", 0.1038, 0.2746, 0.4744], ["Al", 0.1256, 0.4068, 0.8417], ["O", 0.8003, 0.7503, 0.8575], ["Al", 0.2381, 0.1501, 0.5534], ["O", 0.2766, 0.6155, 0.4063], ["Al", 0.7203, 0.7396, 0.7394], ["Al", 0.0139, 0.9953, 0.374], ["Al", 0.2059, 0.3245, 0.3605], ["O", 0.0261, 0.4845, 0.8376], ["O", 0.1137, 0.4299, 0.7157], ["O", 0.6477, 0.593, 0.413], ["N", 0.9369, 0.1203, 0.4367], ["O", 0.1645, 0.8315, 0.4207], ["Al", 0.2112, 0.6911, 0.2673], ["O", 0.9555, 0.8339, 0.2499], ["Al", 0.8367, 0.6193, 0.8507], ["N", 0.6698, 0.8641, 0.4124], ["O", 0.4293, 0.8052, 0.8344], ["O", 0.58, 0.3961, 0.3314], ["O", 0.8624, 0.9159, 0.5185], ["O", 0.177, 0.8587, 0.8753], ["Al", 0.6773, 0.8433, 0.3424], ["O", 0.4763, 0.9708, 0.2673], ["O", 0.913, 0.5875, 0.6634], ["Al", 0.8601, 0.3856, 0.8113], ["O", 0.2213, 0.8611, 0.2613], ["O", 0.8813, 0.6022, 0.4358], ["Al", 0.0198, 0.1529, 0.8512], ["O", 0.2771, 0.2242, 0.6157], ["O", 0.0851, 0.2918, 0.8896], ["O", 0.3302, 0.5656, 0.6577], ["Al", 0.0938, 0.6799, 0.8653], ["O", 0.1539, 0.0789, 0.4161], ["O", 0.8775, 0.4361, 0.7461], ["N", 0.098, 0.1402, 0.7015], ["O", 0.7704, 0.213, 0.8146], ["Al", 0.3385, 0.9837, 0.4208], ["O", 0.7338, 0.674, 0.4935], ["O", 0.7175, 0.0295, 0.6423], ["O", 0.4777, 0.6561, 0.8913], ["Al", 0.5574, 0.3491, 0.8138], ["O", 0.4169, 0.8936, 0.4426], ["O", 0.3029, 0.5356, 0.8338], ["Si", 0.1572, 0.8372, 0.5505], ["Al", 0.7598, 0.0776, 0.7835], ["O", 0.612, 0.1417, 0.6965], ["O", 0.1037, 0.5775, 0.2261], ["N", 0.4566, 0.6836, 0.4705], ["O", 0.1392, 0.6385, 0.6814], ["Al", 0.5073, 0.965, 0.7063], ["Al", 0.298, 0.5214, 0.4574], ["Si", 0.0568, 0.7237, 0.6604], ["Si", 0.2396, 0.5824, 0.7009], ["Al", 0.2469, 0.9652, 0.731], ["Al", 0.0074, 0.7672, 0.45], ["O", 0.262, 0.4836, 0.3284], ["N", 0.4006, 0.1603, 0.4417], ["O", 0.858, 0.8974, 0.3352], ["N", 0.0949, 0.1466, 0.5189], ["Al", 0.5232, 0.2349, 0.6959], ["O", 0.2491, 0.7825, 0.5253], ["O", 0.9361, 0.6145, 0.9026], ["O", 0.0562, 0.3874, 0.3751], ["Si", 0.8872, 0.9011, 0.8323], ["O", 0.0754, 0.2686, 0.7974], ["Si", 0.3036, 0.2171, 0.4168], ["O", 0.6414, 0.41, 0.4751], ["O", 0.5536, 0.3041, 0.6382], ["O", 0.9297, 0.0235, 0.6098], ["Al", 0.6823, 0.6806, 0.6322], ["Al", 0.9975, 0.0105, 0.4698], ["O", 0.3814, 0.6999, 0.2663], ["Al", 0.9608, 0.4701, 0.6877], ["Al", 0.6543, 0.5634, 0.3479], ["O", 0.8023, 0.6422, 0.7462], ["O", 0.1164, 0.7832, 0.6071], ["Si", 0.9096, 0.8022, 0.3076], ["O", 0.3256, 0.2626, 0.3536], ["O", 0.9439, 0.8737, 0.4273], ["N", 0.7398, 0.4494, 0.8269], ["O", 0.6113, 0.9371, 0.7526], ["O", 0.774, 0.1067, 0.3686], ["Si", 0.4367, 0.5141, 0.6666], ["Al", 0.5577, 0.9008, 0.6064], ["O", 0.3409, 0.6685, 0.7433], ["O", 0.5078, 0.5113, 0.6131], ["Al", 0.1638, 0.8118, 0.3558], ["Al", 0.0459, 0.253, 0.7324], ["Al", 0.9828, 0.7791, 0.7641], ["Al", 0.4093, 0.8215, 0.5042], ["Al", 0.4633, 0.339, 0.5985], ["Al", 0.7767, 0.1806, 0.6773], ["N", 0.5685, 0.3416, 0.7486], ["N", 0.6583, 0.88, 0.2773], ["O", 0.3252, 0.1266, 0.8513], ["O", 0.8627, 0.1521, 0.729], ["Al", 0.9788, 0.9545, 0.7077], ["Al", 0.3647, 0.0159, 0.2904], ["Al", 0.4168, 0.5696, 0.2942], ["O", 0.3742, 0.9354, 0.7424], ["O", 0.3248, 0.9671, 0.3531], ["N", 0.5477, 0.934, 0.543], ["Si", 0.732, 0.5541, 0.4544], ["O", 0.4874, 0.8267, 0.3464], ["N", 0.8265, 0.0155, 0.8368], ["O", 0.4503, 0.8672, 0.6542], ["O", 0.6807, 0.0822, 0.4609], ["Si", 0.7582, 0.0371, 0.4238], ["O", 0.1537, 0.4366, 0.4924], ["Al", 0.4774, 0.5622, 0.8323], ["Si", 0.8585, 0.7721, 0.5354], ["O", 0.0569, 0.8775, 0.3365], ["Al", 0.7437, 0.4716, 0.753], ["O", 0.3995, 0.1768, 0.277], ["O", 0.6521, 0.811, 0.6076], ["Si", 0.2525, 0.2083, 0.6771], ["N", 0.1501, 0.658, 0.3307], ["O", 0.2205, 0.6554, 0.8966], ["N", 0.8938, 0.8826, 0.7701], ["O", 0.5677, 0.6508, 0.3303], ["Si", 0.5051, 0.8571, 0.2864], ["Al", 0.9251, 0.0792, 0.5513], ["O", 0.3306, 0.1263, 0.6976], ["N", 0.2598, 0.342, 0.4288], ["O", 0.4123, 0.2785, 0.5377], ["N", 0.0088, 0.7908, 0.5169], ["Al", 0.9464, 0.2102, 0.3755], ["Al", 0.4808, 0.7819, 0.7769], ["O", 0.0574, 0.1674, 0.3446], ["Al", 0.6297, 0.7209, 0.4541], ["N", 0.0449, 0.0072, 0.858], ["O", 0.4718, 0.4153, 0.8438], ["Si", 0.3492, 0.6761, 0.868], ["O", 0.8123, 0.6491, 0.3207], ["N", 0.0748, 0.8462, 0.7022], ["O", 0.5828, 0.6227, 0.6911], ["Si", 0.1726, 0.5433, 0.3603], ["Si", 0.4358, 0.314, 0.3051], ["O", 0.605, 0.1904, 0.527], ["Si", 0.6637, 0.0899, 0.5212], ["Al", 0.4562, 0.7826, 0.4105], ["O", 0.2368, 0.0002, 0.5517], ["Al", 0.5181, 0.2505, 0.4942], ["Si", 0.1777, 0.9812, 0.8461], ["O", 0.3529, 0.3679, 0.6929], ["H", 0.8913, 0.7917, 0.2234], ["H", 0.1326, 0.5496, 0.1973], ["H", 0.137, 0.8547, 0.25], ["H", 0.7268, 0.9564, 0.2564], ["H", 0.3189, 0.203, 0.8632], ["H", 0.5068, 0.6592, 0.9254], ["H", 0.9052, 0.5294, 0.919], ["H", 0.7704, 0.0091, 0.867]]}, "structure_after_r2scan": {"lattice_angstrom": [[11.424, 0.0, 0.0], [-5.712, 9.894, 0.0], [0.0, 0.0, 27.097]], "sites_fractional": [["W", 0.2406, 0.6946, 0.0642], ["Se", 0.9067, 0.3613, 0.0015], ["Se", 0.9062, 0.361, 0.1252], ["W", 0.4061, 0.0271, 0.0638], ["Se", 0.0758, 0.6961, 0.0029], ["Se", 0.073, 0.6957, 0.1253], ["W", 0.2397, 0.1942, 0.0639], ["Se", 0.9067, 0.8608, 0.0018], ["Se", 0.9067, 0.8612, 0.1254], ["W", 0.4067, 0.5262, 0.0639], ["Se", 0.0728, 0.1932, 0.002], ["Se", 0.0727, 0.194, 0.1255], ["W", 0.5728, 0.8618, 0.0643], ["Se", 0.2399, 0.5268, 0.0024], ["Se", 0.2398, 0.526, 0.1248], ["W", 0.572, 0.3601, 0.0641], ["Se", 0.24, 0.028, 0.0018], ["Se", 0.24, 0.0279, 0.1256], ["W", 0.7408, 0.6946, 0.0641], ["Se", 0.406, 0.3602, 0.0019], ["Se", 0.4061, 0.3601, 0.1259], ["W", 0.9063, 0.0273, 0.0638], ["Se", 0.5743, 0.6952, 0.0034], ["Se", 0.5733, 0.6943, 0.1256], ["W", 0.7398, 0.1948, 0.0636], ["Se", 0.4062, 0.8604, 0.0021], ["Se", 0.4062, 0.8611, 0.1261], ["W", 0.907, 0.528, 0.0638], ["Se", 0.5723, 0.194, 0.0021], ["Se", 0.573, 0.1937, 0.1255], ["W", 0.0735, 0.862, 0.0637], ["Se", 0.7384, 0.527, 0.0027], ["Se", 0.7399, 0.5271, 0.1256], ["W", 0.0721, 0.3596, 0.0634], ["Se", 0.7396, 0.0276, 0.0021], ["Se", 0.74, 0.0286, 0.1256], ["O", 0.8029, 0.1309, 0.5425], ["O", 0.8792, 0.3217, 0.6541], ["O", 0.1462, 0.9376, 0.7876], ["Si", 0.7757, 0.9299, 0.6379], ["O", 0.5595, 0.6798, 0.7876], ["N", 0.7934, 0.8367, 0.6811], ["O", 0.3969, 0.4125, 0.2734], ["O", 0.9763, 0.6831, 0.8169], ["O", 0.7884, 0.6969, 0.5876], ["Al", 0.0901, 0.2681, 0.4741], ["Al", 0.1116, 0.4004, 0.843], ["O", 0.7867, 0.7446, 0.8596], ["Al", 0.225, 0.1438, 0.5539], ["O", 0.2667, 0.6086, 0.4054], ["Al", 0.7077, 0.7327, 0.7402], ["Al", 0.0035, 0.9888, 0.374], ["Al", 0.1939, 0.3178, 0.3604], ["O", 0.0141, 0.4798, 0.8388], ["O", 0.1008, 0.4242, 0.7162], ["O", 0.6354, 0.5862, 0.413], ["N", 0.9254, 0.1141, 0.4366], ["O", 0.1523, 0.8239, 0.4203], ["Al", 0.1998, 0.6816, 0.2664], ["O", 0.9455, 0.8279, 0.2501], ["Al", 0.8242, 0.6135, 0.8537], ["N", 0.6578, 0.8557, 0.4124], ["O", 0.4217, 0.7989, 0.8366], ["O", 0.5681, 0.3886, 0.3315], ["O", 0.8505, 0.9093, 0.5185], ["O", 0.1668, 0.8542, 0.876], ["Al", 0.6655, 0.8363, 0.3422], ["O", 0.4666, 0.9651, 0.2672], ["O", 0.9019, 0.5815, 0.6637], ["Al", 0.8477, 0.3803, 0.8131], ["O", 0.2097, 0.8512, 0.261], ["O", 0.8688, 0.5954, 0.4353], ["Al", 0.007, 0.1467, 0.8522], ["O", 0.2633, 0.2175, 0.6163], ["O", 0.0703, 0.2853, 0.8907], ["O", 0.3184, 0.5615, 0.6586], ["Al", 0.0824, 0.6753, 0.8669], ["O", 0.1423, 0.0723, 0.4164], ["O", 0.8665, 0.4324, 0.7479], ["N", 0.0847, 0.1343, 0.7025], ["O", 0.7556, 0.2074, 0.8153], ["Al", 0.327, 0.9769, 0.4204], ["O", 0.7229, 0.6677, 0.4934], ["O", 0.7057, 0.0249, 0.6424], ["O", 0.4615, 0.6408, 0.8935], ["Al", 0.545, 0.34, 0.8153], ["O", 0.4047, 0.8865, 0.4424], ["O", 0.2898, 0.5278, 0.8355], ["Si", 0.1443, 0.8302, 0.551], ["Al", 0.7465, 0.0722, 0.7847], ["O", 0.5977, 0.1342, 0.6971], ["O", 0.0982, 0.5625, 0.2255], ["N", 0.4442, 0.6779, 0.4711], ["O", 0.1282, 0.6342, 0.6826], ["Al", 0.4932, 0.958, 0.7074], ["Al", 0.2858, 0.5153, 0.4574], ["Si", 0.0452, 0.7182, 0.6613], ["Si", 0.2275, 0.5769, 0.702], ["Al", 0.2331, 0.9598, 0.7321], ["Al", 0.9955, 0.76, 0.4499], ["O", 0.251, 0.4765, 0.3278], ["N", 0.3896, 0.1538, 0.4415], ["O", 0.847, 0.8909, 0.3354], ["N", 0.0824, 0.1407, 0.5188], ["Al", 0.5103, 0.2289, 0.6969], ["O", 0.2365, 0.7763, 0.5253], ["O", 0.9268, 0.6104, 0.905], ["O", 0.0457, 0.3796, 0.3748], ["Si", 0.8745, 0.8945, 0.8336], ["O", 0.0624, 0.263, 0.7983], ["Si", 0.2922, 0.2105, 0.4169], ["O", 0.6275, 0.4042, 0.4755], ["O", 0.539, 0.2973, 0.639], ["O", 0.9169, 0.0166, 0.61], ["Al", 0.6705, 0.6761, 0.633], ["Al", 0.9868, 0.0039, 0.47], ["O", 0.3709, 0.6935, 0.2665], ["Al", 0.9483, 0.4644, 0.6891], ["Al", 0.6422, 0.556, 0.3477], ["O", 0.7894, 0.6354, 0.7467], ["O", 0.1042, 0.7765, 0.6077], ["Si", 0.8982, 0.7958, 0.3076], ["O", 0.314, 0.2564, 0.3535], ["O", 0.9329, 0.8677, 0.4273], ["N", 0.7277, 0.4444, 0.8284], ["O", 0.5976, 0.9308, 0.7539], ["O", 0.7617, 0.0978, 0.3685], ["Si", 0.424, 0.5085, 0.6669], ["Al", 0.5453, 0.8956, 0.6071], ["O", 0.3282, 0.6621, 0.745], ["O", 0.4934, 0.5051, 0.6131], ["Al", 0.1524, 0.8041, 0.3553], ["Al", 0.0327, 0.2471, 0.7334], ["Al", 0.9687, 0.7709, 0.7654], ["Al", 0.397, 0.8146, 0.5042], ["Al", 0.4497, 0.3327, 0.5991], ["Al", 0.763, 0.1743, 0.6786], ["N", 0.5569, 0.3334, 0.7501], ["N", 0.6482, 0.8723, 0.2767], ["O", 0.3131, 0.1211, 0.8524], ["O", 0.8493, 0.1453, 0.7301], ["Al", 0.9655, 0.9486, 0.7092], ["Al", 0.3536, 0.0086, 0.2897], ["Al", 0.4061, 0.5626, 0.2935], ["O", 0.3597, 0.9288, 0.7432], ["O", 0.313, 0.9592, 0.3526], ["N", 0.5352, 0.9276, 0.5433], ["Si", 0.7198, 0.5475, 0.4543], ["O", 0.4794, 0.8219, 0.3462], ["N", 0.8141, 0.0101, 0.8378], ["O", 0.4387, 0.8603, 0.6552], ["O", 0.6686, 0.0739, 0.4608], ["Si", 0.7464, 0.0287, 0.4238], ["O", 0.1388, 0.4304, 0.4909], ["Al", 0.4626, 0.5515, 0.8327], ["Si", 0.8466, 0.7657, 0.5357], ["O", 0.0456, 0.8703, 0.3364], ["Al", 0.7308, 0.4654, 0.7549], ["O", 0.3869, 0.1691, 0.2769], ["O", 0.6394, 0.8054, 0.6082], ["Si", 0.239, 0.202, 0.6778], ["N", 0.1372, 0.6493, 0.3299], ["O", 0.2099, 0.6509, 0.8978], ["N", 0.88, 0.8751, 0.7713], ["O", 0.5558, 0.6431, 0.3302], ["Si", 0.4955, 0.8511, 0.2858], ["Al", 0.9132, 0.0727, 0.5516], ["O", 0.3171, 0.1204, 0.6982], ["N", 0.2485, 0.3354, 0.429], ["O", 0.3997, 0.2713, 0.5383], ["N", 0.9963, 0.7829, 0.5171], ["Al", 0.9339, 0.2023, 0.3751], ["Al", 0.4697, 0.7749, 0.7784], ["O", 0.0458, 0.1596, 0.345], ["Al", 0.6161, 0.7129, 0.4546], ["N", 0.0322, 0.0013, 0.859], ["O", 0.4569, 0.4048, 0.8445], ["Si", 0.3375, 0.6687, 0.8695], ["O", 0.8008, 0.6425, 0.3207], ["N", 0.0616, 0.84, 0.7032], ["O", 0.5702, 0.6162, 0.6915], ["Si", 0.1617, 0.5361, 0.3596], ["Si", 0.424, 0.3068, 0.3049], ["O", 0.5943, 0.1843, 0.5264], ["Si", 0.6515, 0.0822, 0.5211], ["Al", 0.4459, 0.7769, 0.4104], ["O", 0.223, 0.9934, 0.5524], ["Al", 0.5055, 0.2439, 0.4945], ["Si", 0.1656, 0.976, 0.847], ["O", 0.3396, 0.3622, 0.6933], ["H", 0.8819, 0.7932, 0.2232], ["H", 0.1322, 0.5372, 0.1975], ["H", 0.1278, 0.8475, 0.2483], ["H", 0.717, 0.9491, 0.2559], ["H", 0.3063, 0.198, 0.8635], ["H", 0.5407, 0.7089, 0.9108], ["H", 0.8973, 0.5267, 0.9224], ["H", 0.7587, 0.0053, 0.8681]]}, "definitions": "The barrier for holes is the channel's valence edge less the insulator's, and that for electrons is the insulator's conduction edge less the channel's. By our own rule, the glass's valence edge passes over one filled level for every 20 anions, which in oxides usually puts it 0.2 to 0.7 eV under the highest, and with nitrogen can put it further. Its conduction edge passes over up to as many empty levels that are spread over fewer than ten atoms.", "run_times": ["r²SCAN and HSE06 on the channel in our DFT code, 2 runs (3 to 12 atoms): 24 to 45 s each on 16 vCPUs (AMD EPYC, Intel Xeon).", "melt, quench and vibrations of the glass with PET-MAD, 6 runs (125 atoms): 2,406 to 3,298 s each on 4 vCPUs (AMD EPYC).", "r²SCAN relaxation of the glass in our DFT code, 6 runs (125 atoms): 117 to 375 s each on 16 vCPUs (AMD EPYC, Intel Xeon).", "levels of the glass in our DFT code, once with HSE06 and twice with dielectric-dependent PBE0, 6 runs (125 atoms): 243 to 320 s each on 16 vCPUs (AMD EPYC, Intel Xeon).", "melt and quench of the film with PET-MAD, 16 runs (162 atoms): 1,344 to 4,142 s each on 4 vCPUs (AMD EPYC, Intel Xeon).", "relaxation of the sheet on the film with PET-MAD and D3, 16 runs (198 atoms): 381 to 976 s each on 4 vCPUs (AMD EPYC).", "r²SCAN+rVV10 relaxation of the stack in our DFT code, 16 runs (198 atoms): 73 to 324 s each on 16 vCPUs (AMD EPYC, Intel Xeon)."]}